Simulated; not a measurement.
{"series": "On GaN(0001), with three F for every four top Ga atoms, a reagent hands one acac to one Ga atom, and leaves with one of the surface's halogen atoms", "what_changes": "the reagent", "about": "These values are gathered from the members' own records, and the series may have further members that aren't given here. A pair of members is compared in the methods that have both. The methods disagree on it if two put it in opposite orders, each by more than any stated margin, and it's otherwise too close to tell if one is within that margin. Signs are counted likewise. A percentage is null where the mean size is within the margin. Agreement between methods doesn't show that they're right.", "quantities": [{"quantity": "the barrier from the lowest earlier minimum on the surface to the saddle, in eV", "methods_and_checks": ["A model of a step in thermal atomic layer etching. Materials and reagents are varied systematically, so this pair needn't be a known or workable etch. A star marks what is bound to the surface. Each gas is the one written molecule, though some would condense or form dimers, as those of Al and Ga do strongly. Plane-wave PAW DFT on slabs in the DFT code, with no zero-point terms. A learned potential proposed the structures, r²SCAN+rVV10 converged them, and any other method is a single point on those. This sort missed our check against the temperatures at which chlorosilanes begin to exchange Cl for F on fluoride powders, which tests only an order. Over 14 cases, the path's highest point over the free reagent in r²SCAN+rVV10 put 16 of 22 like pairs (73%) in the measured order, where the mark was 75% and chance gives 50%. No other reagent or sort of surface was tested. Si(CH₃)₄, which doesn't react, lay above SiCl₄ on 5 of the 5 fluorides that have both values, where the mark was 5 of 6. No single step's measured barrier was found. RPBE has no dispersion term, so can put a state that dispersion binds, as it does a large adsorbed molecule, far too high. The methods' agreement is therefore also counted without it. A search with twice the effort and another seed led DFT to a highest saddle or a product over 0.1 eV lower in 8 of 28 repeated cases (by up to 1.19 eV), and to another sort of outcome in 3. On bare oxides alone, it found a lower one in 4 of 7. "], "members": [{"member": "Hacac", "note": "F* + Hacac → acac* + HF. acac is acetylacetonate. H goes to a terminal F that isn't bonded to that Ga atom. The path starts after a move of one of the surface's F, whose barrier is unknown. In r²SCAN+rVV10 this path's own products lie 1.0 eV above the saddle. Its own record lists a doubt. It counts from the gas bound at another site.", "r²SCAN+rVV10": 0.41, "HSE06-D3(BJ)": 0.48, "rev-vdW-DF2": 0.43, "RPBE": 0.51, "ωB97M-V": 0.39}, {"member": "Sn(acac)₂", "note": "F* + Sn(acac)₂ → acac* + SnF(acac). acac is acetylacetonate. Sn goes to a terminal F that isn't bonded to that Ga atom. The path's last stretch only trades one F for another, and may not be needed. The path starts with the metal atom's site already opened, whose barrier is unknown. In r²SCAN+rVV10 this path's own products lie 1.4 eV above the saddle. Its own record lists a doubt. Its path starts with one bond already parted, for which no saddle was located.", "r²SCAN+rVV10": 0.92, "HSE06-D3(BJ)": 0.92, "rev-vdW-DF2": 0.85, "RPBE": 0.77, "ωB97M-V": 0.96}], "agreement": {"margin": 0.03, "all methods but RPBE": {"on_each_member's_sign": {"agree": 2, "disagree": 0}, "on_each_pair's_order": {"agree": 1, "disagree": 0}}, "all methods": {"on_each_member's_sign": {"agree": 2, "disagree": 0}, "on_each_pair's_order": {"agree": 1, "disagree": 0}}, "HSE06-D3(BJ) against r²SCAN+rVV10": {"on_each_member's_sign": {"agree": 2, "disagree": 0}, "on_each_pair's_order": {"agree": 1, "disagree": 0}, "mean_difference": 0.035, "mean_absolute_difference_as_percent_of_the_mean_size": 5.3, "mean_absolute_difference_in_changes_between_members_as_percent_of_their_mean_size": 13.7}, "rev-vdW-DF2 against r²SCAN+rVV10": {"on_each_member's_sign": {"agree": 2, "disagree": 0}, "on_each_pair's_order": {"agree": 1, "disagree": 0}, "mean_difference": -0.025, "mean_absolute_difference_as_percent_of_the_mean_size": 6.8, "mean_absolute_difference_in_changes_between_members_as_percent_of_their_mean_size": 17.6}, "ωB97M-V against r²SCAN+rVV10": {"on_each_member's_sign": {"agree": 2, "disagree": 0}, "on_each_pair's_order": {"agree": 1, "disagree": 0}, "mean_difference": 0.01, "mean_absolute_difference_as_percent_of_the_mean_size": 4.5, "mean_absolute_difference_in_changes_between_members_as_percent_of_their_mean_size": 11.8}, "RPBE against r²SCAN+rVV10": {"on_each_member's_sign": {"agree": 2, "disagree": 0}, "on_each_pair's_order": {"agree": 1, "disagree": 0}, "mean_difference": -0.025, "mean_absolute_difference_as_percent_of_the_mean_size": 18.8, "mean_absolute_difference_in_changes_between_members_as_percent_of_their_mean_size": 49.0}}}, {"quantity": "the largest rise on the whole way from the reactants to the products, any desorption included, in eV", "methods_and_checks": ["A model of a step in thermal atomic layer etching. Materials and reagents are varied systematically, so this pair needn't be a known or workable etch. A star marks what is bound to the surface. Each gas is the one written molecule, though some would condense or form dimers, as those of Al and Ga do strongly. Plane-wave PAW DFT on slabs in the DFT code, with no zero-point terms. A learned potential proposed the structures, r²SCAN+rVV10 converged them, and any other method is a single point on those. This sort missed our check against the temperatures at which chlorosilanes begin to exchange Cl for F on fluoride powders, which tests only an order. Over 14 cases, the path's highest point over the free reagent in r²SCAN+rVV10 put 16 of 22 like pairs (73%) in the measured order, where the mark was 75% and chance gives 50%. No other reagent or sort of surface was tested. Si(CH₃)₄, which doesn't react, lay above SiCl₄ on 5 of the 5 fluorides that have both values, where the mark was 5 of 6. No single step's measured barrier was found. RPBE has no dispersion term, so can put a state that dispersion binds, as it does a large adsorbed molecule, far too high. The methods' agreement is therefore also counted without it. A search with twice the effort and another seed led DFT to a highest saddle or a product over 0.1 eV lower in 8 of 28 repeated cases (by up to 1.19 eV), and to another sort of outcome in 3. On bare oxides alone, it found a lower one in 4 of 7. "], "members": [{"member": "Hacac", "note": "F* + Hacac → acac* + HF. acac is acetylacetonate. H goes to a terminal F that isn't bonded to that Ga atom. The path starts after a move of one of the surface's F, whose barrier is unknown. In r²SCAN+rVV10 this path's own products lie 1.0 eV above the saddle. In r²SCAN+rVV10 it is the leaving molecule's desorption (with any later settling of the surface), after the exchange, from the most strongly bound state that a separate search found, into which no path was calculated. Along the path alone it's 1.40 eV. Its own record lists a doubt.", "r²SCAN+rVV10": 1.56, "HSE06-D3(BJ)": 1.54, "rev-vdW-DF2": 1.29, "RPBE": 0.94, "ωB97M-V": 1.39}, {"member": "Sn(acac)₂", "note": "F* + Sn(acac)₂ → acac* + SnF(acac). acac is acetylacetonate. Sn goes to a terminal F that isn't bonded to that Ga atom. The path's last stretch only trades one F for another, and may not be needed. The path starts with the metal atom's site already opened, whose barrier is unknown. In r²SCAN+rVV10 this path's own products lie 1.4 eV above the saddle. It runs up to products 0.1 eV above their lowest form. Its own record lists a doubt. Its path starts with one bond already parted, for which no saddle was located.", "r²SCAN+rVV10": 2.9, "HSE06-D3(BJ)": 3.0, "rev-vdW-DF2": 2.26, "RPBE": 0.89, "ωB97M-V": 2.79}], "agreement": {"margin": 0.03, "all methods but RPBE": {"on_each_member's_sign": {"agree": 2, "disagree": 0}, "on_each_pair's_order": {"agree": 1, "disagree": 0}}, "all methods": {"on_each_member's_sign": {"agree": 2, "disagree": 0}, "on_each_pair's_order": {"agree": 0, "disagree": 1}}, "HSE06-D3(BJ) against r²SCAN+rVV10": {"on_each_member's_sign": {"agree": 2, "disagree": 0}, "on_each_pair's_order": {"agree": 1, "disagree": 0}, "mean_difference": 0.04, "mean_absolute_difference_as_percent_of_the_mean_size": 2.7, "mean_absolute_difference_in_changes_between_members_as_percent_of_their_mean_size": 9.0}, "rev-vdW-DF2 against r²SCAN+rVV10": {"on_each_member's_sign": {"agree": 2, "disagree": 0}, "on_each_pair's_order": {"agree": 1, "disagree": 0}, "mean_difference": -0.455, "mean_absolute_difference_as_percent_of_the_mean_size": 20.4, "mean_absolute_difference_in_changes_between_members_as_percent_of_their_mean_size": 27.6}, "ωB97M-V against r²SCAN+rVV10": {"on_each_member's_sign": {"agree": 2, "disagree": 0}, "on_each_pair's_order": {"agree": 1, "disagree": 0}, "mean_difference": -0.14, "mean_absolute_difference_as_percent_of_the_mean_size": 6.3, "mean_absolute_difference_in_changes_between_members_as_percent_of_their_mean_size": 4.5}, "RPBE against r²SCAN+rVV10": {"on_each_member's_sign": {"agree": 2, "disagree": 0}, "on_each_pair's_order": {"agree": 0, "disagree": 1}, "mean_difference": -1.31, "mean_absolute_difference_as_percent_of_the_mean_size": 59.0, "mean_absolute_difference_in_changes_between_members_as_percent_of_their_mean_size": 103.7}}}, {"quantity": "the saddle's energy from the gas, in eV", "methods_and_checks": ["A model of a step in thermal atomic layer etching. Materials and reagents are varied systematically, so this pair needn't be a known or workable etch. A star marks what is bound to the surface. Each gas is the one written molecule, though some would condense or form dimers, as those of Al and Ga do strongly. Plane-wave PAW DFT on slabs in the DFT code, with no zero-point terms. A learned potential proposed the structures, r²SCAN+rVV10 converged them, and any other method is a single point on those. This sort missed our check against the temperatures at which chlorosilanes begin to exchange Cl for F on fluoride powders, which tests only an order. Over 14 cases, the path's highest point over the free reagent in r²SCAN+rVV10 put 16 of 22 like pairs (73%) in the measured order, where the mark was 75% and chance gives 50%. No other reagent or sort of surface was tested. Si(CH₃)₄, which doesn't react, lay above SiCl₄ on 5 of the 5 fluorides that have both values, where the mark was 5 of 6. No single step's measured barrier was found. RPBE has no dispersion term, so can put a state that dispersion binds, as it does a large adsorbed molecule, far too high. The methods' agreement is therefore also counted without it. A search with twice the effort and another seed led DFT to a highest saddle or a product over 0.1 eV lower in 8 of 28 repeated cases (by up to 1.19 eV), and to another sort of outcome in 3. On bare oxides alone, it found a lower one in 4 of 7. "], "members": [{"member": "Hacac", "note": "F* + Hacac → acac* + HF. acac is acetylacetonate. H goes to a terminal F that isn't bonded to that Ga atom. The path starts after a move of one of the surface's F, whose barrier is unknown. In r²SCAN+rVV10 this path's own products lie 1.0 eV above the saddle. Its own record lists a doubt.", "r²SCAN+rVV10": -2.59, "HSE06-D3(BJ)": -2.61, "rev-vdW-DF2": -2.07, "RPBE": -0.71, "ωB97M-V": -2.61}, {"member": "Sn(acac)₂", "note": "F* + Sn(acac)₂ → acac* + SnF(acac). acac is acetylacetonate. Sn goes to a terminal F that isn't bonded to that Ga atom. The path's last stretch only trades one F for another, and may not be needed. The path starts with the metal atom's site already opened, whose barrier is unknown. In r²SCAN+rVV10 this path's own products lie 1.4 eV above the saddle. Its own record lists a doubt. Its path starts with one bond already parted, for which no saddle was located. Its saddle is very loose, or another motion's.", "r²SCAN+rVV10": -3.19, "HSE06-D3(BJ)": -3.44, "rev-vdW-DF2": -2.47, "RPBE": -0.78, "ωB97M-V": -3.13}], "agreement": {"margin": 0.03, "all methods but RPBE": {"on_each_member's_sign": {"agree": 2, "disagree": 0}, "on_each_pair's_order": {"agree": 1, "disagree": 0}}, "all methods": {"on_each_member's_sign": {"agree": 2, "disagree": 0}, "on_each_pair's_order": {"agree": 1, "disagree": 0}}, "HSE06-D3(BJ) against r²SCAN+rVV10": {"on_each_member's_sign": {"agree": 2, "disagree": 0}, "on_each_pair's_order": {"agree": 1, "disagree": 0}, "mean_difference": -0.135, "mean_absolute_difference_as_percent_of_the_mean_size": 4.7, "mean_absolute_difference_in_changes_between_members_as_percent_of_their_mean_size": 38.3}, "rev-vdW-DF2 against r²SCAN+rVV10": {"on_each_member's_sign": {"agree": 2, "disagree": 0}, "on_each_pair's_order": {"agree": 1, "disagree": 0}, "mean_difference": 0.62, "mean_absolute_difference_as_percent_of_the_mean_size": 21.5, "mean_absolute_difference_in_changes_between_members_as_percent_of_their_mean_size": 33.3}, "ωB97M-V against r²SCAN+rVV10": {"on_each_member's_sign": {"agree": 2, "disagree": 0}, "on_each_pair's_order": {"agree": 1, "disagree": 0}, "mean_difference": 0.02, "mean_absolute_difference_as_percent_of_the_mean_size": 1.4, "mean_absolute_difference_in_changes_between_members_as_percent_of_their_mean_size": 13.3}, "RPBE against r²SCAN+rVV10": {"on_each_member's_sign": {"agree": 2, "disagree": 0}, "on_each_pair's_order": {"agree": 1, "disagree": 0}, "mean_difference": 2.15, "mean_absolute_difference_as_percent_of_the_mean_size": 74.2, "mean_absolute_difference_in_changes_between_members_as_percent_of_their_mean_size": 88.3}}}, {"quantity": "the reaction energy, in eV", "methods_and_checks": ["A model of a step in thermal atomic layer etching. Materials and reagents are varied systematically, so this pair needn't be a known or workable etch. A star marks what is bound to the surface. Each gas is the one written molecule, though some would condense or form dimers, as those of Al and Ga do strongly. Plane-wave PAW DFT on slabs in the DFT code, with no zero-point terms. A learned potential proposed the structures, r²SCAN+rVV10 converged them, and any other method is a single point on those. This sort missed our check against the temperatures at which chlorosilanes begin to exchange Cl for F on fluoride powders, which tests only an order. Over 14 cases, the path's highest point over the free reagent in r²SCAN+rVV10 put 16 of 22 like pairs (73%) in the measured order, where the mark was 75% and chance gives 50%. No other reagent or sort of surface was tested. Si(CH₃)₄, which doesn't react, lay above SiCl₄ on 5 of the 5 fluorides that have both values, where the mark was 5 of 6. No single step's measured barrier was found. RPBE has no dispersion term, so can put a state that dispersion binds, as it does a large adsorbed molecule, far too high. The methods' agreement is therefore also counted without it. A search with twice the effort and another seed led DFT to a highest saddle or a product over 0.1 eV lower in 8 of 28 repeated cases (by up to 1.19 eV), and to another sort of outcome in 3. On bare oxides alone, it found a lower one in 4 of 7. "], "members": [{"member": "Hacac", "note": "F* + Hacac → acac* + HF. acac is acetylacetonate. Its own record lists a doubt.", "r²SCAN+rVV10": -1.61, "HSE06-D3(BJ)": -1.77, "rev-vdW-DF2": -1.37, "RPBE": -0.52, "ωB97M-V": -1.75}, {"member": "Sn(acac)₂", "note": "F* + Sn(acac)₂ → acac* + SnF(acac). acac is acetylacetonate. The surface after is in the lowest form that was found with the ligand on that atom, and not the path's own. In that form, 4 of the surface's own F have gone to new sites, and that state's energy includes this, on which the methods can differ much. Its own record lists a doubt.", "r²SCAN+rVV10": -1.87, "rev-vdW-DF2": -1.66, "RPBE": -1.13, "HSE06-D3(BJ)": -2.09, "ωB97M-V": -1.9}], "agreement": {"margin": 0.03, "all methods but RPBE": {"on_each_member's_sign": {"agree": 2, "disagree": 0}, "on_each_pair's_order": {"agree": 1, "disagree": 0}}, "all methods": {"on_each_member's_sign": {"agree": 2, "disagree": 0}, "on_each_pair's_order": {"agree": 1, "disagree": 0}}, "HSE06-D3(BJ) against r²SCAN+rVV10": {"on_each_member's_sign": {"agree": 2, "disagree": 0}, "on_each_pair's_order": {"agree": 1, "disagree": 0}, "mean_difference": -0.19, "mean_absolute_difference_as_percent_of_the_mean_size": 10.9, "mean_absolute_difference_in_changes_between_members_as_percent_of_their_mean_size": 23.1}, "rev-vdW-DF2 against r²SCAN+rVV10": {"on_each_member's_sign": {"agree": 2, "disagree": 0}, "on_each_pair's_order": {"agree": 1, "disagree": 0}, "mean_difference": 0.225, "mean_absolute_difference_as_percent_of_the_mean_size": 12.9, "mean_absolute_difference_in_changes_between_members_as_percent_of_their_mean_size": 11.5}, "ωB97M-V against r²SCAN+rVV10": {"on_each_member's_sign": {"agree": 2, "disagree": 0}, "on_each_pair's_order": {"agree": 1, "disagree": 0}, "mean_difference": -0.085, "mean_absolute_difference_as_percent_of_the_mean_size": 4.9, "mean_absolute_difference_in_changes_between_members_as_percent_of_their_mean_size": 42.3}, "RPBE against r²SCAN+rVV10": {"on_each_member's_sign": {"agree": 2, "disagree": 0}, "on_each_pair's_order": {"agree": 1, "disagree": 0}, "mean_difference": 0.915, "mean_absolute_difference_as_percent_of_the_mean_size": 52.6, "mean_absolute_difference_in_changes_between_members_as_percent_of_their_mean_size": 134.6}}}]}